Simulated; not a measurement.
{"formula": "Y2AgSe", "space_group": "Cmcm", "property": "optical response and colour of a metal", "method": {"name": "r²SCAN", "program": "dft", "known_error": "In our tests on 21 metals, its reflectance near 633 nm missed the measured one by 4 percentage points in the median, but by 19 to 28 in copper, TiN and AuAl₂, and in an earlier test by 38 in VN."}, "notes": ["The spectrum is that of independent particles, without local fields or spin–orbit coupling. The free electrons' damping isn't calculated, but taken as 0.1 eV. The transitions between bands are smeared by 0.1 eV, and their lifetimes, which would smooth peaks and dips, are left out.", "A reflectance is a flat surface's at normal incidence, and the colour is that of its mirror reflection in daylight. They and ε are means over polarisations. The film is free-standing and has that mean ε, and the sunlight is AM1.5G. The sphere is far smaller than the wavelength, and a value for a range is a mean over photon energy.", "r²SCAN puts the filled d bands of Ag too high, so any transitions from them begin too low, in a true metal by some tenths of an eV.", "The lowest plasmon is taken as the first energy at which ε₁ rises through zero with an ε₂ under 2, or under 5 if that zero is sharp. The strongest peak of energy loss can lie far higher. Over 8 eV ε₁ often grazes zero, so the plasmon can be many eV wide, and another zero could have counted. Its energy hasn't been tested against measurement."], "structure": {"cell": {"a": 4.06, "b": 23.256, "c": 4.156}, "sites": [["Y", "4c", 0, 0.07, 0.25], ["Y", "4c", 0, 0.3173, 0.25], ["Ag", "4c", 0, 0.4576, 0.25], ["Se", "4c", 0, 0.1936, 0.25]], "relaxed_in": "r²SCAN", "starting_structure": "a calculated one from the Alexandria database"}, "values": {"unscreened_plasma_energy_of_free_electrons_eV": 3.1, "least_unscreened_plasma_energy_over_polarisations_eV": 1.92, "polarisation_of_plasmon_and_onset": "along a", "lowest_plasmon_eV": 12.16, "interband_onset_eV": null, "reflectance_percent": {"450 nm": 28, "550 nm": 43, "633 nm": 58, "650 nm": 59}, "permittivity_at_633_nm": {"ε1": -5.4, "ε2": 7.3}, "interband_ε2": {"0.5 eV": 60, "0.75 eV": 42, "1 eV": 28, "1.25 eV": 21, "1.5 eV": 16, "2 eV": 6.7, "3 eV": 5.2, "5 eV": 6.5}, "plasmonic_quality_−ε1/ε2_at_633_nm": 0.74, "colour_CIELAB": {"L*": 72, "a*": 10, "b*": 21, "C*": 23}, "sunlight_absorbed_by_an_opaque_piece_percent": 45, "daylight_through_a_10_nm_film_percent": 58, "width_of_hyperbolic_range_eV": 0.0, "absorption_of_a_small_sphere_in_water_um2_per_um3": {"400 to 700 nm": 33, "700 to 1350 nm": 7.1}, "mean_interband_ε2_from_800_to_2500_nm": 32}, "ground_state": {"method": "r²SCAN", "program": "dft", "energy_above_hull_meV_per_atom": 0, "magnetic_order": "none"}, "notes_on_the_results": {"notes": ["The free electrons' plasma energy is 3.10 eV (3.6 along a, 1.9 along b and 3.5 along c). The plasmon is given for light polarised along a, where the crystal conducts best. That polarisation's ε₁ first rises through zero at 2.81 eV, but with an ε₂ of 4.4 that is too damped to count as a plasmon. With such a loss a zero counts only if its width is under a fifth of its energy, and this one's width is 2.33 eV. The lowest zero that is sharp, or has little loss, is the plasmon at 12.16 eV.", "Up to 8 eV, the mean ε₂ of the transitions between bands has a local peak of 6.9 at 5.2 eV. For light polarised along a, the ε₂ of the transitions between bands is already over 1 at 0.3 eV, the lowest energy that is looked at, so no onset is given. A clear window, in which it stays under 1 just above the plasmon, is looked for only where the plasmon lies under 5 eV.", "At 633 nm, by axis, ε is −6.5 + 6.1i along a, −4.0 + 8.7i along b and −5.7 + 7.1i along c. Depending on the polarisation, it reflects 64% along a, 52% along b and 59% along c, a contrast of 12 points.", "Between 0.5 and 5 eV, a small sphere of it in water absorbs with its most prominent peak at 2.25 eV, where its cross-section for each volume is 45 μm² per μm³ and ε is −2.6 + 4.3i for the polarisation that absorbs most. The sphere's plasmon needs ε₁ near −3.5 and a small ε₂.", "From 0.3 eV, the lowest energy that is looked at, to 1.16 eV, ε₁ is negative for one polarisation and positive for another, and that is the widest of several such stretches. But to count as hyperbolic it has to be larger in size than ε₂ in both, and no such range is 0.05 eV wide. Within that stretch it comes nearest at 0.41 eV, where ε is −47 + 84i along a, 21 + 50i along b and −32 + 88i along c."]}, "run_times": {"this_property": ["r²SCAN single point with independent-particle optics (8 atoms, 432 k-points, 75 empty bands): 48 min on 4 vCPUs (AMD EPYC)."]}}